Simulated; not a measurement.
{"formula": "La2MgSnC", "space_group": "P4/mmm", "property": "plasma frequency and Fermi velocity", "method": {"name": "r²SCAN", "program": "The DFT code and BoltzTraP2 26.3.1", "known_error": "In our tests on 28 metals, its plasma frequencies missed the measured ones by 13% in the median and were mostly too high, most of all in the magnets Fe and FeSn, at 1.7 and 2.6 times the measured."}, "notes": ["BoltzTraP2 interpolated the bands from 1045 irreducible k-points. The sums over the Fermi surface are at 300 K, without spin–orbit coupling. The plasma frequency is Drude's, unscreened. All electrons are taken to have one mean free path λ, which isn't calculated. Correlations that make electrons heavier are left out."], "values": {"plasma_frequency_eV": 1.68, "rms_fermi_velocity_1e5_m_per_s": 4.17, "resistivity_times_mean_free_path_1e-16_ohm_m2": 77.7, "lowest_plasma_frequency_eV": 1.64, "highest_plasma_frequency_eV": 1.76, "resistivity_times_mean_free_path_along_best_axis_1e-16_ohm_m2": 75.2, "resistivity_times_mean_free_path_along_worst_axis_1e-16_ohm_m2": 83.3}, "structure": {"cell": {"a": 5.3, "c": 4.475}, "sites": [["La", "2e", 0, 0.5, 0.5], ["Mg", "1a", 0, 0, 0], ["Sn", "1c", 0.5, 0.5, 0], ["C", "1b", 0, 0, 0.5]], "relaxed_in": "r²SCAN", "starting_structure": "a calculated one from the Alexandria database"}, "ground_state": {"method": "r²SCAN", "program": "dft", "energy_above_hull_meV_per_atom": 58, "magnetic_order": "none"}, "notes_on_the_results": {"notes": ["The plasma frequency is 1.64 eV in the ab plane and 1.76 along c, with a root mean square of 1.68. On their own k-mesh, these sums have 0.16 states per eV and atom at the Fermi level.", "The resistivity times λ is 75.2 × 10⁻¹⁶ Ω m² in the ab plane and 83.3 along c, with a harmonic mean of 77.7."]}, "run_times": {"this_property": ["r²SCAN single point with band energies, 5 runs (5 atoms, 360 k-points): from 9 s (bands at 70 k-points) to 20 s (bands at 320 k-points) on 4 vCPUs (AMD EPYC), summing to 62 s.", "r²SCAN single point with band energies, 2 runs (5 atoms, 360 k-points): 7 s (bands at 392 k-points) and 9 s (bands at 1,045 k-points) on 16 vCPUs (AMD EPYC).", "BoltzTraP2, band interpolation and Boltzmann transport, 4 runs (5 atoms, 4 bands): from 3 s (70 irreducible k-points) to 9 s (1,045 irreducible k-points) on 4 vCPUs (AMD EPYC), summing to 18 s.", "Together these used 9.6 vCPU-minutes."]}}